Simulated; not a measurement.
{"step": "SiF2I* → SiFI* + F*", "face": "C49-TiSi₂(021)", "about": "Part of a network of reactions for the thermal atomic layer deposition of TiSi2 on itself. The slab was cut from the crystal at rev-vdW-DF2's lattice (a = 3.537, b = 13.585, c = 3.572 Å), and is 8.6 Å thick, with its lowest 56% of atoms held and Si outermost. In rev-vdW-DF2 it had the lowest surface energy, by only 0.1%, of 34 endings of 9 low-index faces that aren't polar, each in its smallest cell, at chemical potentials midway between those of the film's equilibria with its two neighbouring solids. In rev-vdW-DF2's tests of this slab with Cl, CO and an adatom, a finer k-mesh than the energies' moved an energy of adsorption by up to 0.010 eV (0.7%), a wider cell (where the site was the same) by 0.01 eV (0.8%), and more held layers by 0.04 eV (3.3%), where the percentages are of those energies' mean size. By rev-vdW-DF2's static energies this ending would take up more Si even at the film's Si-poor limit, so a lone fragment here binds to a face that would probably be partly covered. The solid TiSi2 of a cycle's reactions is the usual form, against which this one's static energy is -0.015 eV an atom in rev-vdW-DF2. The film is taken to be this form of the crystal, though it may grow in another, or be amorphous.", "method": "Plane-wave PAW DFT in our DFT code. rev-vdW-DF2 made the structures and vibrations, from starts that learned potentials proposed, and r²SCAN+rVV10, optB88-vdW and RPBE are single points on those structures. optB88-vdW is close kin to rev-vdW-DF2, so their agreement shows little, and RPBE has no dispersion, so it binds large fragments too weakly. A star marks what is adsorbed. Each fragment is alone in its cell on a clean face, where a film that grows is crowded and rough. Energies are electronic, with no zero-point energy unless they say so. The slab is Ti30Si60, with its lowest 50 atoms held, in a cell of 1.36 nm² by 25 Å, with a dipole correction. Its k-mesh is 2×2 shifted for structures and 3×3 for energies, which are extrapolated from a Gaussian smearing of 0.2 eV. Each energy had a search for lower electronic states. rev-vdW-DF2's also tested for a magnet, and the other methods have spin only where it found one. Wavenumbers are with the slab held still, so by the reduced mass the stretch of a bond to one of its atoms is too low, by up to about half where that atom is much the lighter. Reactants and products are each at their lowest found, and apart, from runs that aren't among those timed here. Atoms count as bonded within 1.22 times the sum of their covalent radii plus 0.1 Å, and hollows of different stacking aren't told apart.", "search": "The learned potential PET-MAD began 18 scans and 40 guesses with the bonds half made, and refined the lowest, which it also tried at 24 other places. Another learned potential climbed from 32 copies of the lowest tops. DFT tried 2 of the lowest paths, and a lower one may exist. Moves between sites and conformers are taken to be faster than the step. One calculator jumped between all these structures, which is the likely cause of any warning on its trajectory's energy.", "known_errors": ["Against 15 barriers of small molecules on Ru, Rh, Ir and NiAl, derived from measurements (three are those of functionals that match molecular beams, one of them RPBE), the mean absolute error was 0.41 eV (46% of the mean size) in rev-vdW-DF2, 0.50 (55%) in r²SCAN+rVV10, 0.35 (39%) in optB88-vdW and 0.16 (18%) in RPBE. On average rev-vdW-DF2 put the 7 from the gas 0.56 eV (77%) too low, the 5 splittings on the surface 0.29 eV (31%) too low and the 3 recombinations 0.28 eV (22%) too high. In rev-vdW-DF2, 29 differences between them of over 0.2 eV (0.87 on average) were 58% off, and 86% had the right sign. So rev-vdW-DF2 missed our pass mark (0.2 eV and 25%, with differences under 50% off and 85% right in sign). RPBE met it. Trends between faces are barely tested. No measured case had a halogen, a precursor or a large ligand, or was on Mo or a silicide.", "A random 162 steps were searched again on PET-MAD alone, about three times as hard and from another seed. In rev-vdW-DF2 its top was over 0.1 eV lower (about 14% of a typical barrier) in 24, and that much higher in 11. Only 10 of the lower ones were converged saddles that lead to the products, and those were at most 0.5 eV lower.", "As a test of the program alone, VASP made r²SCAN+rVV10 single points on the same structures for 1099 steps of smaller fragments without spin. Its barriers differed from our DFT code's by a mean 0.004 eV (0.6% of their mean size), and by at most 0.03."], "outcome": "The top is a saddle that was converged on DFT's forces, with a negative curvature along its mode. DFT relaxations from its two sides gave the structures before and after it. Those could stop at 0.05 eV/Å, so either may be a shelf and no true minimum.", "top_above_the_reactants_eV": {"rev-vdW-DF2": 0.64, "r²SCAN+rVV10": 0.82, "optB88-vdW": 0.74, "RPBE": 0.75, "range": "0.18 eV, 24% of their mean size (0.18 eV without RPBE)"}, "reaction_energy_eV": {"rev-vdW-DF2": -0.09, "r²SCAN+rVV10": -0.12, "optB88-vdW": -0.01, "RPBE": 0.04, "range": "0.16 eV, of values near zero (0.11 eV without RPBE)", "signs": "differ, but only by RPBE's"}, "rates": {"about": "By transition-state theory, at kT/h over the highest in free energy of the top and the two sides, with no tunnelling, diffusion or count of equivalent paths. Where two fragments meet, a constant is per site, and is to be multiplied by both coverages. The adsorbate's atoms vibrate harmonically on a rigid slab, with imaginary modes and those under 50 cm⁻¹ raised to that, which understates the entropy of what is loosely bound.", "°C": [200, 300, 400], "forward": {"rev-vdW-DF2_zero_point_change_to_the_top_eV": -0.05, "rev-vdW-DF2_prefactor_over_the_top_at_300_°C_per_s": "3.7e+12", "log10_rate_constant_per_s": {"rev-vdW-DF2": [6.2, 7.4, 8.2], "r²SCAN+rVV10": [4.3, 5.8, 6.8], "optB88-vdW": [5.2, 6.5, 7.4], "RPBE": [5.1, 6.4, 7.4], "range": [1.9, 1.6, 1.4], "range_without_RPBE": [1.9, 1.6, 1.4]}}, "backward": {"rev-vdW-DF2_zero_point_change_to_the_top_eV": -0.02, "rev-vdW-DF2_prefactor_over_the_top_at_300_°C_per_s": "6.8e+12", "log10_rate_constant_per_s": {"rev-vdW-DF2": [5.3, 6.7, 7.6], "r²SCAN+rVV10": [3.0, 4.7, 6.0], "optB88-vdW": [5.1, 6.5, 7.5], "RPBE": [5.5, 6.8, 7.7], "range": [2.5, 2.1, 1.7], "range_without_RPBE": [2.3, 2.0, 1.6]}}}, "in_rev-vdW-DF2": {"apart": {"SiF2I*": "Si to 1 Si", "F*": "F to 1 Si and 1 Ti", "SiFI*": "Si to 2 Si"}, "along_the_path": {"before": {"eV_against_the_top_on_the_structures_mesh": -0.37, "parting_F1–Si2_Å": 1.63, "bonded": "Si to 1 Si and 1 Ti; I to 1 Si"}, "top": {"eV_against_the_top_on_the_structures_mesh": 0.0, "parting_F1–Si2_Å": 2.09, "bonded": "F to 1 Si; Si to 2 Si and 1 Ti; I to 1 Si"}, "after": {"eV_against_the_top_on_the_structures_mesh": -0.25, "parting_F1–Si2_Å": 3.12, "bonded": "F to 1 Si; Si to 2 Si and 1 Ti; I to 1 Si"}}, "at_the_top": {"bonds_to_the_slab_Å": {"F1–Si(s)": [1.79], "Si2–Ti(s)": [2.54], "Si2–Si(s)": [2.72, 2.88], "I4–Si(s)": [3.03]}, "own_bonds_Å": {"F1–Si2": 2.09, "Si2–F3": 1.62, "Si2–I4": 2.56}, "bader_charge_e": -0.82, "bader_charges_e": {"F1": -0.89, "Si2": 1.29, "F3": -0.86, "I4": -0.37}, "work_function_eV": {"clean": 4.95, "with_it": 5.12}, "d_band_centre_of_the_bonded_atoms_when_clean_eV": 1.01, "largest_move_of_a_slab_atom_Å": 0.14, "wavenumbers_cm-1": "182i 30 40 70 92 143 164 196 224 323 426 805", "structure_Å": "F1 0.00 0.00 1.74; Si2 2.04 0.03 1.27; F3 2.23 1.25 2.31; I4 2.63 -1.86 2.89; Si(s) -0.67 -0.30 0.11; Ti(s) 1.71 -0.21 -1.23; Si(s) 4.31 0.07 -0.24; Si(s) 1.95 -2.57 0.02"}}, "doubts": ["Some of these results are doubtful; see the notes after them."], "notes_on_the_results": {"doubts": ["SiF2I* has a pose 0.14 eV lower in rev-vdW-DF2 that counts as broken, though its Si–I distance is only 3.43 Å, so its energy depends on where a bond is taken to end."]}, "run_times": ["a search for a fragment's poses with the learned potential PET-MAD (94 atoms): 570 s on 16 vCPUs (AMD EPYC).", "a search for a step's saddles with the learned potential PET-MAD (94 atoms): 1,402 s on 16 vCPUs (AMD EPYC).", "rev-vdW-DF2 search for a saddle and its ends in our DFT code, with the learned potential PET-MAD choosing the steps, 2 runs (94 atoms): 420 to 605 s each on 16 vCPUs (AMD EPYC).", "rev-vdW-DF2 relaxation of a slab in our DFT code (90 atoms): 52 s on 16 vCPUs (Intel Xeon).", "rev-vdW-DF2 single point on a slab in our DFT code, with a search for lower electronic states, 3 runs (90 to 94 atoms): 31 to 283 s each on 16 vCPUs (AMD EPYC, Intel Xeon).", "r²SCAN+rVV10 single point on a slab in our DFT code, with a search for lower electronic states, 2 runs (90 to 94 atoms): 119 to 301 s each on 16 vCPUs (AMD EPYC, Intel Xeon).", "optB88-vdW single point on a slab in our DFT code, with a search for lower electronic states, 2 runs (90 to 94 atoms): 33 to 53 s each on 16 vCPUs (AMD EPYC).", "RPBE single point on a slab in our DFT code, with a search for lower electronic states, 2 runs (90 to 94 atoms): 44 to 201 s each on 16 vCPUs (AMD EPYC, Intel Xeon).", "searches for saddles and their ends with a learned potential, and not DFT (94 atoms): 23 s on one shared H100.", "rev-vdW-DF2 force constants of an adsorbate by finite differences in our DFT code (94 atoms): 425 s on 16 vCPUs (AMD EPYC)."]}